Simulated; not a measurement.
{"formula": "Co3Ni5", "space_group": "P2/m", "property": "relaxed structure and formation energy", "method": {"name": "r²SCAN", "program": "dft", "known_error": "On magnetic metals in our tests, it missed measured formation enthalpies by 0.08 eV per atom and volumes by 2% on average. Its competing phases and elements may have used one too. Put on one zero, their energies agreed within 0.13 meV per atom in nine of ten, but about one magnetic run in fifty ended in another state."}, "notes": ["A learned potential took the relaxation's first steps, and DFT finished it. No distortion of lower symmetry was looked for, except any that an order of spins or orbitals brings, so the crystal may be unstable against one.", "The hull is built from a list of measured and predicted phases of these elements, in the same method. Most of those were relaxed by a learned potential and then loosely by DFT, which in a few left the potential's cell as it was.", "In our tests the cohesive energies of 22 transition metals missed by 0.4 eV per atom on average, and a compound carries its elements' errors in proportion.", "The states at the Fermi level are averaged over about 0.1 eV.", "A label such as Co1 counts that element's sites, in the structure's order.", "The formation energy is relative to ferromagnetic fcc Co (lower in r²SCAN than its usual form) and ferromagnetic fcc Ni.", "Our list of phases has no other structure of this formula, so none was compared.", "r²SCAN puts the magnetic metals Cr, Fe and Co too low in energy beside many of their compounds, so one that has been made can seem unstable, most of all where that element is among its competing phases. In our tests, the formation energies of CoSb, Co₂P, Zr₂Co, HfCo₂, FeGe, FeSi and Cr₃Si lay about 0.1 to 0.2 eV per atom above measured ones, but those of Pt's alloys with Cr or Fe (CrPt₃, FePt, FePt₃ and Fe₃Pt) lay about as far below.", "r²SCAN can give a metal moments that are too large, or that the real one lacks, and can choose the wrong order."], "structure": {"cell": {"a": 4.902, "b": 3.523, "c": 5.402, "beta": 114.78}, "sites": [["Co", "1a", 0, 0, 0], ["Co", "2n", 0.1212, 0.5, 0.7482], ["Ni", "1d", 0.5, 0, 0], ["Ni", "2m", 0.2488, 0, 0.4997], ["Ni", "2n", 0.3767, 0.5, 0.2479]], "relaxed_in": "r²SCAN", "before_relaxation": {"source": "a calculated one from the Alexandria database", "space_group": "P2/m", "cell": {"a": 4.975, "b": 3.518, "c": 5.541, "beta": 116.05}, "sites": [["Co", "1a", 0, 0, 0], ["Co", "2n", 0.1214, 0.5, 0.7474], ["Ni", "1d", 0.5, 0, 0], ["Ni", "2m", 0.247, 0, 0.4974], ["Ni", "2n", 0.3734, 0.5, 0.2457]]}}, "values": {"formation_energy_eV_per_atom": -0.001, "energy_above_hull_meV_per_atom": 17, "cohesive_energy_eV_per_atom": 4.68, "band_gap_eV": 0.0, "states_at_fermi_level_per_eV_per_atom": 0.89, "unenhanced_sommerfeld_coefficient_mJ_per_K2_per_mol_of_atoms": 2.09, "density_g_per_cm3": 9.22, "volume_Å3_per_atom": 10.59, "magnetic_order": "ferromagnetic", "kind_of_order_is_decided_in_this_method": true, "net_moment_μB_per_formula_unit": 9.16, "dimensions_of_bonding": 3, "is_polar": false, "nearest_neighbours_Å": {"Co–Co": 2.44, "Ni–Ni": 2.44}, "neighbours": {"Co1": "4 Co at 2.45 Å and 8 Ni (4 at 2.45 and 4 at 2.50 Å) [cuboctahedron]", "Co2": "3 Co (1 at 2.44 and 2 at 2.45 Å) and 9 Ni (5 at 2.45, 2 at 2.48 and 2 at 2.51 Å) [cuboctahedron]", "Ni1": "6 Ni (4 at 2.44 and 2 at 2.46 Å) and 6 Co (2 at 2.45 and 4 at 2.51 Å) [cuboctahedron]", "Ni2": "7 Ni (1 at 2.44, 4 at 2.46 and 2 at 2.50 Å) and 5 Co (3 at 2.45 and 2 at 2.48 Å) [cuboctahedron]", "Ni3": "7 Ni at 2.44 to 2.50 Å and 5 Co (3 at 2.45 and 2 at 2.50 Å) [cuboctahedron]"}, "lowest_mixture_of_other_formulas": [{"formula": "CoNi", "space_group": "Pmma", "share_of_atoms": 0.679, "formation_energy_eV_per_atom": -0.024, "structure_is_from": "our own calculations"}, {"formula": "CoNi8", "space_group": "I4/mmm", "share_of_atoms": 0.321, "formation_energy_eV_per_atom": -0.007, "structure_is_from": "Alexandria"}], "energy_above_that_mixture_meV_per_atom": 17}, "notes_on_the_results": {"notes": ["The relaxed crystal is itself among the listed phases, one from Alexandria."]}, "run_times": {"relaxation_and_ground_state": ["The learned potential PET-OMat, first guess at the structure, which DFT may not use (8 atoms): 9 s on 4 vCPUs (AMD EPYC).", "r²SCAN single point, 12 runs: from 8 s (8 atoms, 396 k-points, light settings) to 1.7 min (16 atoms, 192 k-points, spin-polarised, light settings) on 4 vCPUs, summing to 8.6 min.", "r²SCAN single point, 2 runs (16 atoms, 528 k-points, spin-polarised): 28 to 29 s each on 16 vCPUs (AMD EPYC).", "r²SCAN relaxation, 2 runs (spin-polarised, 6 steps): 4 s (8 atoms, 420 k-points) and 5 s (16 atoms, 216 k-points) on one H100 GPU.", "r²SCAN relaxation (16 atoms, 216 k-points, spin-polarised, 7 steps): 78 s on 4 vCPUs (Intel Xeon 6975P-C).", "r²SCAN relaxation, 2 runs (spin-polarised, 5 steps): 38 s (16 atoms, 528 k-points) and 74 s (8 atoms, 1,008 k-points) on 16 vCPUs.", "r²SCAN single point, with its SCF unconverged, 7 runs (spin-polarised, light settings): from 2.8 min (8 atoms, 396 k-points) to 31 min (16 atoms, 192 k-points) on 4 vCPUs, summing to 73 min.", "r²SCAN single point, with its SCF unconverged (16 atoms, 192 k-points, spin-polarised, light settings): 4.0 min on 16 vCPUs (AMD EPYC).", "r²SCAN single point, 6 runs (spin-polarised, light settings): from 44 s (16 atoms, 192 k-points) to 2.1 min (8 atoms, 396 k-points) on 16 vCPUs, summing to 8.3 min.", "r²SCAN single point (8 atoms, 396 k-points, spin-polarised, light settings): 35 s on one H100 GPU.", "r²SCAN single point, 23 runs (spin-polarised, light settings): from 43 s (8 atoms, 396 k-points) to 8.3 min (16 atoms, 192 k-points) on 4 vCPUs, summing to 68 min.", "r²SCAN single point, 4 runs (16 atoms, 192 k-points, spin-polarised, light settings): 3.3 to 5.7 min each on 32 vCPUs (AMD EPYC), summing to 20 min.", "r²SCAN relaxation (8 atoms, 504 k-points, spin-polarised, 6 steps): 8.8 min on 4 vCPUs (Intel Xeon 6975P-C).", "r²SCAN single point with band energies, 2 runs (8 atoms, 1,008 k-points, bands at 336 k-points, spin-polarised): 92 s to 1.8 min each on 4 vCPUs (Intel Xeon 6975P-C).", "Together these used 25 vCPU-hours and 44 s of an H100."]}}